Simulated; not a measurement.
{"formula": "CuH", "space_group": "P6_3mc", "property": "the elastic constants, and the bulk, shear and Young's moduli", "method": {"name": "small strains, starting from the crystal as relaxed in rev-vdW-DF2", "program": "VASP 6.6.1", "run_in": "rev-vdW-DF2", "as_run": ["VASP strained the relaxed crystal, in rev-vdW-DF2."], "in_general": "The cell is strained slightly along each independent direction, its atoms are relaxed, and the elastic constants are read from the stresses, in the ground state's own method and magnetic order. The moduli are Hill's means for a dense polycrystal at 0 K. They say how a perfect crystal gives at first, and nothing of when it yields or breaks. Our DFT code, VASP or ABINIT gives the forces and stresses, and our own scripts fit the constants to them. Outside our DFT code they also relax the atoms, and they correct VASP's stress for its cutoff."}, "notes": ["VASP strained the relaxed crystal, in rev-vdW-DF2."], "structure": {"cell": {"a": 2.848, "c": 4.574}, "sites": [["Cu", "2b", "1/3", "2/3", 0], ["H", "2b", "1/3", "2/3", 0.3797]], "relaxed_in": "rev-vdW-DF2", "starting_structure": "a measured one from the Crystallography Open Database"}, "values": {"bulk_modulus_in_GPa": 111, "shear_modulus_in_GPa": 33, "Young's_modulus_in_GPa": 89}, "notes_on_the_results": {"notes": ["Elastic constants in GPa (atoms relaxed under strains of about 1%, x along a and y in the plane of a and b): C₁₁ = 155, C₁₂ = 90.5, C₁₃ = 88.2, C₃₃ = 151, C₄₄ = 33.0.", "A polycrystal, by Hill's mean: bulk modulus 111 GPa, shear modulus 32.7 GPa, Young's modulus 89.2 GPa, Poisson's ratio 0.37."]}, "run_times": {"this_calculation": ["The learned potential PET-OMat, finite-difference Hessian to precondition DFT's relaxation, 4 runs (4 atoms): 9 to 11 s each on 4 vCPUs (AMD EPYC), summing to 41 s.", "VASP, rev-vdW-DF2 relaxation in a fixed cell for the elastic constants, 4 runs (4 atoms, 2,025 k-points): from 35 s (2 steps) to 4.4 min (4 steps) on 16 vCPUs, summing to 10 min.", "Together these used 2.7 vCPU-hours."]}}